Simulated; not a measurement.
{"material": "amorphous Nd₀.₈B₀.₂O₁.₂₉N₀.₁₄ on Ge", "family": "amorphous insulators on silicon, germanium and other cubic channels", "design": {"channel": "Ge", "host": "Nd", "guest": "B", "share": 0.2, "nitrogen": 0.1}, "what": "one cell of amorphous Nd₀.₈B₀.₂O₁.₂₉N₀.₁₄", "formula": "Nd32B8N6O51", "method": "Quenched from the melt with the learned potential PET-MAD, which also gave the vibrations, and relaxed with its cell in r²SCAN (our DFT code). The gap with vibrations is from one snapshot, so its difference from the gap at rest is noisy. A gap is at Γ. It passes over one filled level for every 20 anions, and up to as many empty ones that are spread over fewer than ten atoms. The optical permittivity is from r²SCAN in VASP.", "check_against_measurements": {"summary": "This method failed its check, against internal photoemission from one group on 12 channels and photoemission from seven groups on silicon. Between channels, a change in the insulator's conduction edge over the channel's valence edge was 0.68 eV off (root mean square), where 0.5 was allowed and predicting no change gives 0.70. A change of insulator was 0.69 eV off for electrons, against 0.64, and 0.87 for holes, against 0.92. Without silica, both were about twice as far off as predicting no change. Against internal photoemission, the conduction edges of insulators other than silica lay 0.5 eV too low on silicon, on average, and 0.5 eV too high on germanium. Barriers for holes were 0.7 eV too high on average, and Al₂O₃'s and HfO₂'s on silicon 0.9 to 2.3 eV too high. Nine of the alloy channels weren't compared, SiGe among them. The channel's gap, which the barrier for electrons subtracts, is unchecked, as are the density, the permittivity and the bonds.", "properties": {}}, "known_limit": "Where our DFT code holds a lanthanide's 4f shell in the core, it uses pslibrary's PAW files with an added f projector. That projector was set by agreement with VASP, so a repeat in VASP isn't wholly independent.", "caveats": ["The learned potential treated Nd as La. DFT has Nd with its 4f shell in the core, so the edges leave out any 4f levels.", "By our own rule, a cell is partly crystallised if its cations' strongest Bragg peak is over half a perfect crystal's. Glassy ones have 0.15 to 0.4 of it, and some lie between.", "The hybrid's gaps of these glasses can miss those of real films by about 2 eV either way. Silica's is 9.9 eV against a measured 8.9 (Afanas'ev and Stesmans, 2000)."], "quench_ps": 13.8, "partly_crystallised": false, "density_g_cm3": 6.227, "optical_permittivity_zz": 4.046, "gap_ev": {"r2scan": 3.832, "hse06": 4.675, "dielectric_dependent_pbe0": 5.383, "dielectric_dependent_pbe0_with_vibrations": 5.081}, "cations": {"B": {"anions_around": 2.625, "median_bond_angstrom": 1.373}, "Nd": {"anions_around": 6.5, "median_bond_angstrom": 2.442}}, "largest_force_left_ev_angstrom": 0.054, "structure_from_learned_potential": {"lattice_angstrom": [[11.627, 0.0, 0.0], [0.0, 11.627, 0.0], [0.0, 0.0, 11.627]], "sites_fractional": [["O", 0.5951, 0.6068, 0.0825], ["O", 0.969, 0.3644, 0.2321], ["O", 0.5744, 0.64, 0.3737], ["O", 0.2752, 0.657, 0.8117], ["B", 0.1359, 0.8767, 0.5857], ["Nd", 0.1709, 0.6332, 0.0816], ["O", 0.9171, 0.5517, 0.4169], ["B", 0.3915, 0.9583, 0.815], ["Nd", 0.8786, 0.6667, 0.2374], ["O", 0.5647, 0.7655, 0.7834], ["O", 0.7539, 0.7346, 0.393], ["Nd", 0.0792, 0.8678, 0.3263], ["O", 0.8902, 0.3604, 0.9862], ["O", 0.9505, 0.9022, 0.8162], ["O", 0.6014, 0.8288, 0.2969], ["B", 0.6435, 0.7316, 0.3503], ["Nd", 0.564, 0.2008, 0.2887], ["O", 0.2053, 0.4597, 0.1707], ["Nd", 0.4113, 0.4725, 0.1761], ["Nd", 0.3994, 0.3966, 0.5005], ["O", 0.7718, 0.8404, 0.6153], ["O", 0.4423, 0.2893, 0.7615], ["Nd", 0.5771, 0.7204, 0.6005], ["N", 0.0931, 0.7782, 0.5434], ["Nd", 0.0917, 0.3092, 0.0675], ["Nd", 0.6911, 0.4257, 0.0348], ["Nd", 0.3953, 0.7477, 0.3159], ["O", 0.6325, 0.7911, 0.0066], ["B", 0.6748, 0.686, 0.0468], ["O", 0.2751, 0.1939, 0.0054], ["O", 0.5941, 0.3361, 0.548], ["Nd", 0.9314, 0.0109, 0.639], ["Nd", 0.7337, 0.8765, 0.8237], ["B", 0.8173, 0.2482, 0.6007], ["Nd", 0.0521, 0.3439, 0.6518], ["Nd", 0.4473, 0.7022, 0.9329], ["Nd", 0.4773, 0.2055, 0.9627], ["N", 0.1711, 0.9684, 0.644], ["Nd", 0.2771, 0.653, 0.5892], ["O", 0.1964, 0.4746, 0.5807], ["O", 0.995, 0.6193, 0.736], ["Nd", 0.5978, 0.151, 0.6374], ["Nd", 0.8423, 0.1895, 0.8788], ["Nd", 0.1088, 0.7749, 0.8016], ["Nd", 0.6982, 0.4634, 0.423], ["O", 0.7802, 0.0087, 0.9838], ["O", 0.7227, 0.0765, 0.2739], ["O", 0.0291, 0.7239, 0.9746], ["O", 0.9519, 0.9893, 0.4303], ["O", 0.5318, 0.3144, 0.1163], ["O", 0.3574, 0.6826, 0.1269], ["N", 0.233, 0.2623, 0.7355], ["O", 0.1654, 0.18, 0.2538], ["O", 0.2659, 0.33, 0.3579], ["O", 0.3794, 0.1979, 0.5907], ["Nd", 0.1704, 0.1001, 0.8371], ["B", 0.2596, 0.2222, 0.3145], ["O", 0.3566, 0.1507, 0.3237], ["O", 0.4061, 0.801, 0.5197], ["Nd", 0.289, 0.0364, 0.1493], ["O", 0.4554, 0.0078, 0.7381], ["N", 0.8057, 0.1588, 0.5281], ["O", 0.1196, 0.469, 0.9407], ["O", 0.5187, 0.3997, 0.3355], ["Nd", 0.1157, 0.4773, 0.3658], ["Nd", 0.6314, 0.4324, 0.7299], ["O", 0.0358, 0.3049, 0.4685], ["O", 0.0023, 0.1631, 0.7423], ["O", 0.4169, 0.4884, 0.9639], ["O", 0.133, 0.9179, 0.141], ["O", 0.7968, 0.481, 0.2092], ["O", 0.4527, 0.5491, 0.64], ["O", 0.5008, 0.0707, 0.1229], ["O", 0.7848, 0.3062, 0.303], ["O", 0.743, 0.0559, 0.7465], ["O", 0.7915, 0.6679, 0.0489], ["Nd", 0.9204, 0.5496, 0.9053], ["Nd", 0.7435, 0.9542, 0.4234], ["O", 0.312, 0.5844, 0.394], ["O", 0.7261, 0.5285, 0.8674], ["N", 0.3223, 0.9193, 0.8963], ["Nd", 0.3573, 0.0065, 0.5033], ["O", 0.025, 0.1256, 0.986], ["Nd", 0.9422, 0.1822, 0.3564], ["Nd", 0.2882, 0.4518, 0.8259], ["Nd", 0.8918, 0.6698, 0.5711], ["B", 0.8532, 0.3842, 0.245], ["N", 0.8232, 0.3299, 0.6815], ["O", 0.8865, 0.8685, 0.2111], ["O", 0.6514, 0.2805, 0.8921], ["O", 0.7125, 0.5704, 0.594], ["B", 0.3474, 0.245, 0.6973], ["O", 0.5581, 0.0442, 0.4745], ["O", 0.2806, 0.9158, 0.3348], ["Nd", 0.6638, 0.9533, 0.1302], ["Nd", 0.967, 0.9281, 0.0338], ["O", 0.0772, 0.6706, 0.2557]]}, "structure_after_r2scan": {"lattice_angstrom": [[11.061, -0.001, 0.018], [-0.001, 11.445, 0.145], [0.018, 0.145, 11.804]], "sites_fractional": [["O", 0.6024, 0.608, 0.0813], ["O", 0.9665, 0.3557, 0.2283], ["O", 0.5848, 0.6362, 0.3568], ["O", 0.2898, 0.6569, 0.7993], ["B", 0.1304, 0.8705, 0.5734], ["Nd", 0.1705, 0.6377, 0.092], ["O", 0.9039, 0.5455, 0.4148], ["B", 0.3939, 0.9667, 0.8633], ["Nd", 0.8627, 0.6617, 0.2427], ["O", 0.5573, 0.7792, 0.7818], ["O", 0.7576, 0.75, 0.4013], ["Nd", 0.0681, 0.8658, 0.3187], ["O", 0.9011, 0.3652, 0.9763], ["O", 0.9539, 0.9042, 0.8171], ["O", 0.5949, 0.838, 0.3021], ["B", 0.6454, 0.7391, 0.3521], ["Nd", 0.5657, 0.2094, 0.2739], ["O", 0.2179, 0.4555, 0.1735], ["Nd", 0.4276, 0.4831, 0.1747], ["Nd", 0.3905, 0.3924, 0.4987], ["O", 0.7774, 0.8383, 0.6224], ["O", 0.4463, 0.29, 0.7618], ["Nd", 0.5747, 0.7263, 0.6069], ["N", 0.0902, 0.7756, 0.5221], ["Nd", 0.0942, 0.3127, 0.0673], ["Nd", 0.7005, 0.4329, 0.0177], ["Nd", 0.3918, 0.7467, 0.3178], ["O", 0.639, 0.7964, 0.0066], ["B", 0.6853, 0.6891, 0.0439], ["O", 0.2739, 0.1975, 0.0024], ["O", 0.5853, 0.3341, 0.5515], ["Nd", 0.9294, 0.0088, 0.6392], ["Nd", 0.7314, 0.8831, 0.828], ["B", 0.8102, 0.2458, 0.5924], ["Nd", 0.045, 0.3437, 0.645], ["Nd", 0.4553, 0.6964, 0.9323], ["Nd", 0.4826, 0.2117, 0.9634], ["N", 0.1686, 0.9576, 0.6377], ["Nd", 0.2685, 0.6467, 0.5828], ["O", 0.1846, 0.4715, 0.5594], ["O", 0.0123, 0.6164, 0.7268], ["Nd", 0.5909, 0.1508, 0.6485], ["Nd", 0.8459, 0.1861, 0.8774], ["Nd", 0.1302, 0.787, 0.798], ["Nd", 0.695, 0.4592, 0.4303], ["O", 0.782, 0.0132, 0.9837], ["O", 0.7255, 0.0784, 0.2778], ["O", 0.0448, 0.7282, 0.9639], ["O", 0.9492, 0.9874, 0.4289], ["O", 0.546, 0.3222, 0.1142], ["O", 0.364, 0.686, 0.1264], ["N", 0.2271, 0.2757, 0.7385], ["O", 0.1591, 0.1711, 0.2522], ["O", 0.2525, 0.3139, 0.3714], ["O", 0.3725, 0.1831, 0.6054], ["Nd", 0.168, 0.1059, 0.8377], ["B", 0.2545, 0.2127, 0.3177], ["O", 0.3602, 0.1437, 0.3237], ["O", 0.4014, 0.7952, 0.5135], ["Nd", 0.2856, 0.0391, 0.1494], ["O", 0.4829, 0.0354, 0.8349], ["N", 0.7945, 0.1524, 0.5269], ["O", 0.1314, 0.4789, 0.9505], ["O", 0.512, 0.3967, 0.3368], ["Nd", 0.111, 0.4696, 0.363], ["Nd", 0.6301, 0.4344, 0.7268], ["O", 0.0246, 0.2993, 0.4682], ["O", 0.9988, 0.161, 0.7404], ["O", 0.4403, 0.4874, 0.9535], ["O", 0.1388, 0.9028, 0.137], ["O", 0.7904, 0.4778, 0.1987], ["O", 0.4471, 0.5437, 0.6369], ["O", 0.5009, 0.0718, 0.1196], ["O", 0.7744, 0.308, 0.3093], ["O", 0.7459, 0.0594, 0.7482], ["O", 0.8075, 0.6683, 0.0435], ["Nd", 0.9353, 0.5614, 0.8977], ["Nd", 0.7329, 0.9592, 0.4332], ["O", 0.3113, 0.5793, 0.3907], ["O", 0.73, 0.5449, 0.8554], ["N", 0.295, 0.9115, 0.8969], ["Nd", 0.348, 0.0001, 0.4962], ["O", 0.0287, 0.1224, 0.9841], ["Nd", 0.9343, 0.1786, 0.356], ["Nd", 0.2939, 0.4568, 0.8283], ["Nd", 0.8932, 0.667, 0.5709], ["B", 0.8461, 0.3816, 0.2431], ["N", 0.8163, 0.3293, 0.6691], ["O", 0.8769, 0.8654, 0.1982], ["O", 0.6586, 0.288, 0.886], ["O", 0.7077, 0.5736, 0.5911], ["B", 0.3448, 0.2468, 0.7022], ["O", 0.5517, 0.0156, 0.515], ["O", 0.2752, 0.9146, 0.3306], ["Nd", 0.6743, 0.9545, 0.1355], ["Nd", 0.9727, 0.9193, 0.0251], ["O", 0.0648, 0.6653, 0.2558]]}, "run_times": ["r²SCAN and HSE06 on the channel's crystal in our DFT code (8 atoms): 44 s on 16 vCPUs (Intel Xeon).", "melt, quench and vibrations of the glass with PET-MAD, 6 runs (97 atoms): 2,103 to 2,164 s each on 4 vCPUs (AMD EPYC).", "r²SCAN relaxation of the glass in our DFT code, 6 runs (97 atoms): 288 to 795 s each on 16 vCPUs (AMD EPYC).", "levels of the glass in our DFT code, once with HSE06 and twice with dielectric-dependent PBE0, 6 runs (97 atoms): 206 to 403 s each on 16 vCPUs (AMD EPYC, Intel Xeon).", "melt and quench of the insulator on the channel with PET-MAD, 10 runs (225 atoms): 506 to 1,384 s each on 16 vCPUs (AMD EPYC, Intel Xeon).", "r²SCAN relaxation of the stack in our DFT code, 10 runs (225 atoms): 424 to 738 s each on 16 vCPUs (AMD EPYC)."]}